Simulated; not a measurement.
{"formula": "ZnS", "space_group": "P3m1", "property": "refractive index and optical absorption", "method": {"name": "r²SCAN by independent particles, moved to HSE06's gap, without excitons, local fields, phonons or spin–orbit coupling", "program": "dft", "known_error": "In our tests on 54 crystals with direct gaps over 1.2 eV, it missed the refractive index measured below the gap by 3% on average, while Abbe numbers were about a quarter too high, and absorption near the edge was often only half the measured."}, "notes": ["The onsets share the error of HSE06's gap. In our tests on 150 semiconductors to which it gave 1 to 4 eV, HSE06 missed the measured gap by 0.3 eV on average, and was up to about 1 eV too narrow in ionic ones.", "The remaining notes are on the crystal's structure and ground state.", "The gap in r²SCAN is typically 20 to 30% too narrow, by our tests."], "values": {"refractive_index_at_long_wavelengths": 2.28, "electronic_permittivity": 5.21, "refractive_index_at_589_nm": 2.37, "birefringence_at_long_wavelengths": 0.007, "birefringence_at_589_nm": 0.008, "abbe_number": 20, "onset_of_direct_absorption_at_1_per_μm_eV": 3.43, "onset_above_band_gap_eV": 0.04, "onset_of_direct_absorption_at_10_per_μm_eV": 4.64, "direct_absorption_at_589_nm_per_μm": 0, "efficiency_of_an_ideal_solar_cell_0.5_μm_thick_by_direct_absorption_percent": 1.5}, "measured": ["Measured on ZnS (phase not stated): electronic permittivity 5.1 (from n squared).", "Measured on ZnS (phase not stated): electronic permittivity 5.07 (square of refractive index, labelled sodium D line).", "Measured on ZnS (phase not stated): electronic permittivity 5.1.", "Measured on ZnS (sphalerite, F-43m): refractive index 2.35 (at 589 nm).", "Measured on ZnS (phase not stated): refractive index 2.36 (Ag-activated scintillator).", "Measured on ZnS (β, cubic, F-43m): refractive index 2.368 (single crystal, at 589 nm).", "Measured on ZnS (wurtzite, P63mc): size of the birefringence 0.004 (single crystal, at 1400 nm)."], "structure": {"cell": {"a": 3.809, "c": 43.623}, "sites": [["Zn", "1a", 0, 0, 0], ["Zn", "1a", 0, 0, 0.143], ["Zn", "1a", 0, 0, 0.2861], ["Zn", "1a", 0, 0, 0.4291], ["Zn", "1a", 0, 0, 0.6431], ["Zn", "1a", 0, 0, 0.786], ["Zn", "1b", "1/3", "2/3", 0.0714], ["Zn", "1b", "1/3", "2/3", 0.2145], ["Zn", "1b", "1/3", "2/3", 0.3576], ["Zn", "1b", "1/3", "2/3", 0.5718], ["Zn", "1b", "1/3", "2/3", 0.8573], ["Zn", "1c", "2/3", "1/3", 0.5004], ["Zn", "1c", "2/3", "1/3", 0.7145], ["Zn", "1c", "2/3", "1/3", 0.9287], ["S", "1a", 0, 0, 0.0535], ["S", "1a", 0, 0, 0.1966], ["S", "1a", 0, 0, 0.3396], ["S", "1a", 0, 0, 0.4826], ["S", "1a", 0, 0, 0.6966], ["S", "1a", 0, 0, 0.8395], ["S", "1b", "1/3", "2/3", 0.125], ["S", "1b", "1/3", "2/3", 0.2681], ["S", "1b", "1/3", "2/3", 0.4112], ["S", "1b", "1/3", "2/3", 0.6253], ["S", "1b", "1/3", "2/3", 0.9108], ["S", "1c", "2/3", "1/3", 0.5539], ["S", "1c", "2/3", "1/3", 0.7681], ["S", "1c", "2/3", "1/3", 0.9822]], "relaxed_in": "r²SCAN", "starting_structure": "a calculated one from the Materials Project"}, "ground_state": {"method": "r²SCAN", "program": "dft", "energy_above_hull_meV_per_atom": 0, "magnetic_order": "none"}, "notes_on_the_results": {"notes": ["Every transition is moved up by 0.67 eV, which makes the least direct gap 3.40 eV, as in HSE06. That is also its band gap.", "The transition across r²SCAN's least direct gap, at Γ, is allowed: its Kane energy 2|p|²/m is 6.73 eV, as a mean over polarisations (10 across c and 0.00 along c). That is summed over the 2 transitions within about 0.03 eV of the lowest. Another strong transition lies only 0.04 eV higher, and isn't counted.", "The polarisations' onsets lie close together: their spread, from where one reaches 1 per μm to where all do, is 0.03 eV.", "Up to 10 eV, the mean ε₂, smoothed, has a peak of 13 at 7.1 eV."]}, "run_times": {"this_property": ["HSE06 single point with band energies (28 atoms, 36 k-points, bands at 1 k-point): 1.7 min on 16 vCPUs (AMD EPYC).", "r²SCAN single point with independent-particle optics, 2 runs (28 atoms, 64 k-points): 57 s (1 k-point for the optics, 50 empty bands) and 28 min (106 empty bands) on 4 vCPUs (AMD EPYC).", "Together these used 2.4 vCPU-hours."]}}